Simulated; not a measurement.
{"material": "amorphous Si₀.₉B₀.₁O₀.₄₃N₁.₀₁ on 4H-SiC", "family": "amorphous insulators on GaN and silicon carbide", "design": {"channel": "4H-SiC", "host": "Si", "guest": "B", "share": 0.1, "nitrogen": 0.7}, "what": "one periodic stack of amorphous Si₀.₉B₀.₁O₀.₄₃N₁.₀₁ and 4H-SiC(0001), with two interfaces", "formula": "B5C120H24N57O24Si165", "method": "Quenched from the melt with the learned potential PET-MAD, and partly relaxed in r²SCAN with the channel's inner planes held. The barriers use this stack's line-up, HSE06 edges for the channel, and dielectric-dependent PBE0 edges for the vibrating glass. The channel is two mirrored halves, whose backs are capped with hydrogen and face each other across a gap.", "check_against_measurements": {"summary": "Barriers for holes were compared with 18 photoemission values from three groups, mostly of simple oxides on GaN. A change of insulator within one group's values was 0.63 eV off, against 1.03 eV for predicting no change, but among the metal oxides alone it was hardly better than predicting no change. Barriers for electrons failed the same check (1.6 eV off, no better than no change), and oxynitrides, the interface's own dipole and the other properties are unchecked.", "properties": {"barrier for holes": {"bar": "missed, with an error in a change of 0.63 eV, where 0.5 was allowed and predicting no change gives 1.03", "least_change_taken_as_resolved": "0.65 eV"}}, "failed": {"barrier for electrons": "an error in a change of 1.63 eV, against a bar of 0.50 and 1.60 for predicting no change"}}, "known_limit": "Against 12 measured cases on GaN and SiC, ten of this method's conduction edges were within about 0.8 eV, as often high as low. MgO's was about 3 eV too low, and that of an oxide of Al and Ti 1.5 eV too high. So a change in the barrier for electrons between insulators was no better than predicting none.", "caveats": ["By our own rule, a cell is partly crystallised if its cations' strongest Bragg peak is over half a perfect crystal's. Glassy ones have 0.15 to 0.4 of it, and some lie between.", "The hybrid's gaps of these glasses can miss those of real films by about 2 eV either way. Silica's is 9.9 eV against a measured 8.9 (Afanas'ev and Stesmans, 2000), and MgO's barriers on GaN are 2.3 eV for holes and 0.1 for electrons, against a measured 1.2 and 2.8 (Supardan and colleagues, 2019)."], "quench_ps": 13.8, "partly_crystallised": false, "strongest_bragg_peak_of_the_cations": 0.194, "barriers_ev": {"electrons": 1.948, "holes": 0.746}, "r2scan_gap_at_one_k_point_ev": 2.042, "largest_force_left_ev_angstrom": 0.102, "structure_from_learned_potential": {"lattice_angstrom": [[9.228, 5.328, 0.0], [-9.228, 5.328, 0.0], [0.0, 0.0, 44.344]], "sites_fractional": [["Si", 0.001, 0.5127, 0.616], ["Si", 0.1635, 0.845, 0.6184], ["Si", 0.0004, 0.0033, 0.6172], ["Si", 0.1647, 0.3392, 0.6228], ["Si", 0.3324, 0.6802, 0.6176], ["Si", 0.3404, 0.178, 0.6185], ["Si", 0.4962, 0.5109, 0.6175], ["Si", 0.6704, 0.8389, 0.6177], ["Si", 0.5006, 0.0022, 0.6165], ["Si", 0.6758, 0.3371, 0.6201], ["Si", 0.8267, 0.6664, 0.6164], ["Si", 0.8318, 0.1677, 0.6171], ["C", 0.1661, 0.6769, 0.6031], ["C", 0.3339, 0.0068, 0.6044], ["C", 0.1694, 0.1746, 0.6057], ["C", 0.3252, 0.5039, 0.6051], ["C", 0.5031, 0.8373, 0.6033], ["C", 0.5075, 0.3434, 0.6056], ["C", 0.6648, 0.6718, 0.6026], ["C", 0.8352, 0.0047, 0.6028], ["C", 0.666, 0.1699, 0.6039], ["C", 0.8328, 0.5028, 0.6028], ["C", 0.9964, 0.8355, 0.6033], ["C", 0.0004, 0.3403, 0.6062], ["Si", 0.1665, 0.6686, 0.5608], ["Si", 0.333, 0.001, 0.5613], ["Si", 0.1674, 0.169, 0.562], ["Si", 0.3309, 0.4999, 0.5619], ["Si", 0.5008, 0.8334, 0.5609], ["Si", 0.502, 0.3353, 0.562], ["Si", 0.6662, 0.6676, 0.5607], ["Si", 0.8333, 0.0002, 0.5608], ["Si", 0.6664, 0.1674, 0.5611], ["Si", 0.8327, 0.5, 0.5606], ["Si", 0.9994, 0.8335, 0.5609], ["Si", 0.0011, 0.3347, 0.5619], ["C", 0.1667, 0.5, 0.5471], ["C", 0.3333, 0.8333, 0.5471], ["C", 0.1667, 1.0, 0.5471], ["C", 0.3333, 0.3333, 0.5471], ["C", 0.5, 0.6667, 0.5471], ["C", 0.5, 0.1667, 0.5471], ["C", 0.6667, 0.5, 0.5471], ["C", 0.8333, 0.8333, 0.5471], ["C", 0.6667, 1.0, 0.5471], ["C", 0.8333, 0.3333, 0.5471], ["C", 0.0, 0.6667, 0.5471], ["C", 0.0, 0.1667, 0.5471], ["Si", 0.1667, 0.5, 0.5044], ["Si", 0.3333, 0.8333, 0.5044], ["Si", 0.1667, 1.0, 0.5044], ["Si", 0.3333, 0.3333, 0.5044], ["Si", 0.5, 0.6667, 0.5044], ["Si", 0.5, 0.1667, 0.5044], ["Si", 0.6667, 0.5, 0.5044], ["Si", 0.8333, 0.8333, 0.5044], ["Si", 0.6667, 1.0, 0.5044], ["Si", 0.8333, 0.3333, 0.5044], ["Si", 0.0, 0.6667, 0.5044], ["Si", 0.0, 0.1667, 0.5044], ["C", 0.1667, 0.6667, 0.4902], ["C", 0.3333, 0.0, 0.4902], ["C", 0.1667, 0.1667, 0.4902], ["C", 0.3333, 0.5, 0.4902], ["C", 0.5, 0.8333, 0.4902], ["C", 0.5, 0.3333, 0.4902], ["C", 0.6667, 0.6667, 0.4902], ["C", 0.8333, 0.0, 0.4902], ["C", 0.6667, 0.1667, 0.4902], ["C", 0.8333, 0.5, 0.4902], ["C", 0.0, 0.8333, 0.4902], ["C", 0.0, 0.3333, 0.4902], ["Si", 0.1667, 0.6667, 0.4476], ["Si", 0.3333, 0.0, 0.4476], ["Si", 0.1667, 0.1667, 0.4476], ["Si", 0.3333, 0.5, 0.4476], ["Si", 0.5, 0.8333, 0.4476], ["Si", 0.5, 0.3333, 0.4476], ["Si", 0.6667, 0.6667, 0.4476], ["Si", 0.8333, 0.0, 0.4476], ["Si", 0.6667, 0.1667, 0.4476], ["Si", 0.8333, 0.5, 0.4476], ["Si", 0.0, 0.8333, 0.4476], ["Si", 0.0, 0.3333, 0.4476], ["C", 1.0, 0.5, 0.4336], ["C", 0.1667, 0.8333, 0.4336], ["C", 0.0, 0.0, 0.4336], ["C", 0.1667, 0.3333, 0.4336], ["C", 0.3333, 0.6667, 0.4336], ["C", 0.3333, 0.1667, 0.4336], ["C", 0.5, 0.5, 0.4336], ["C", 0.6667, 0.8333, 0.4336], ["C", 0.5, 1.0, 0.4336], ["C", 0.6667, 0.3333, 0.4336], ["C", 0.8333, 0.6667, 0.4336], ["C", 0.8333, 0.1667, 0.4336], ["Si", 1.0, 0.5, 0.3909], ["Si", 0.1667, 0.8333, 0.3909], ["Si", 0.0, 0.0, 0.3909], ["Si", 0.1667, 0.3333, 0.3909], ["Si", 0.3333, 0.6667, 0.3909], ["Si", 0.3333, 0.1667, 0.3909], ["Si", 0.5, 0.5, 0.3909], ["Si", 0.6667, 0.8333, 0.3909], ["Si", 0.5, 1.0, 0.3909], ["Si", 0.6667, 0.3333, 0.3909], ["Si", 0.8333, 0.6667, 0.3909], ["Si", 0.8333, 0.1667, 0.3909], ["C", 0.1667, 0.6667, 0.3767], ["C", 0.3333, 0.0, 0.3767], ["C", 0.1667, 0.1667, 0.3767], ["C", 0.3333, 0.5, 0.3767], ["C", 0.5, 0.8333, 0.3767], ["C", 0.5, 0.3333, 0.3767], ["C", 0.6667, 0.6667, 0.3767], ["C", 0.8333, 0.0, 0.3767], ["C", 0.6667, 0.1667, 0.3767], ["C", 0.8333, 0.5, 0.3767], ["C", 0.0, 0.8333, 0.3767], ["C", 0.0, 0.3333, 0.3767], ["H", 0.1667, 0.6667, 0.3525], ["H", 0.3333, 0.0, 0.3525], ["H", 0.1667, 0.1667, 0.3525], ["H", 0.3333, 0.5, 0.3525], ["H", 0.5, 0.8333, 0.3525], ["H", 0.5, 0.3333, 0.3525], ["H", 0.6667, 0.6667, 0.3525], ["H", 0.8333, 0.0, 0.3525], ["H", 0.6667, 0.1667, 0.3525], ["H", 0.8333, 0.5, 0.3525], ["H", 0.0, 0.8333, 0.3525], ["H", 0.0, 0.3333, 0.3525], ["Si", 0.9979, 0.5024, 0.0008], ["Si", 0.1703, 0.8313, 0.9977], ["Si", 0.0029, 0.0008, 0.9991], ["Si", 0.164, 0.3325, 0.9997], ["Si", 0.3491, 0.6607, 0.9971], ["Si", 0.3339, 0.1634, 0.0022], ["Si", 0.5015, 0.486, 0.9975], ["Si", 0.6705, 0.8354, 0.9995], ["Si", 0.5059, 0.0021, 0.9999], ["Si", 0.6703, 0.3305, 0.0038], ["Si", 0.8313, 0.6705, 0.9984], ["Si", 0.8426, 0.1695, 0.9996], ["C", 0.1752, 0.6657, 0.0108], ["C", 0.3351, 0.9963, 0.014], ["C", 0.1668, 0.1668, 0.0143], ["C", 0.3371, 0.4929, 0.0129], ["C", 0.503, 0.8325, 0.0135], ["C", 0.5012, 0.3281, 0.0153], ["C", 0.6633, 0.6631, 0.0126], ["C", 0.8379, 0.0002, 0.0141], ["C", 0.6737, 0.1653, 0.0152], ["C", 0.8341, 0.5051, 0.0148], ["C", 0.0029, 0.8323, 0.0128], ["C", 0.0014, 0.3369, 0.0144], ["Si", 0.1693, 0.6672, 0.0556], ["Si", 0.3335, 0.9988, 0.0567], ["Si", 0.1662, 0.1668, 0.0569], ["Si", 0.3344, 0.4989, 0.0561], ["Si", 0.5002, 0.8328, 0.0563], ["Si", 0.4997, 0.333, 0.0575], ["Si", 0.6656, 0.6659, 0.0561], ["Si", 0.8342, 1.0, 0.0567], ["Si", 0.6681, 0.1658, 0.0572], ["Si", 0.8337, 0.5018, 0.0572], ["Si", 0.0004, 0.8331, 0.0561], ["Si", 0.9998, 0.3337, 0.0569], ["C", 0.1667, 0.5, 0.0709], ["C", 0.3333, 0.8333, 0.0709], ["C", 0.1667, 1.0, 0.0709], ["C", 0.3333, 0.3333, 0.0709], ["C", 0.5, 0.6667, 0.0709], ["C", 0.5, 0.1667, 0.0709], ["C", 0.6667, 0.5, 0.0709], ["C", 0.8333, 0.8333, 0.0709], ["C", 0.6667, 1.0, 0.0709], ["C", 0.8333, 0.3333, 0.0709], ["C", 0.0, 0.6667, 0.0709], ["C", 0.0, 0.1667, 0.0709], ["Si", 0.1667, 0.5, 0.1136], ["Si", 0.3333, 0.8333, 0.1136], ["Si", 0.1667, 1.0, 0.1136], ["Si", 0.3333, 0.3333, 0.1136], ["Si", 0.5, 0.6667, 0.1136], ["Si", 0.5, 0.1667, 0.1136], ["Si", 0.6667, 0.5, 0.1136], ["Si", 0.8333, 0.8333, 0.1136], ["Si", 0.6667, 1.0, 0.1136], ["Si", 0.8333, 0.3333, 0.1136], ["Si", 0.0, 0.6667, 0.1136], ["Si", 0.0, 0.1667, 0.1136], ["C", 0.1667, 0.6667, 0.1278], ["C", 0.3333, 0.0, 0.1278], ["C", 0.1667, 0.1667, 0.1278], ["C", 0.3333, 0.5, 0.1278], ["C", 0.5, 0.8333, 0.1278], ["C", 0.5, 0.3333, 0.1278], ["C", 0.6667, 0.6667, 0.1278], ["C", 0.8333, 0.0, 0.1278], ["C", 0.6667, 0.1667, 0.1278], ["C", 0.8333, 0.5, 0.1278], ["C", 0.0, 0.8333, 0.1278], ["C", 0.0, 0.3333, 0.1278], ["Si", 0.1667, 0.6667, 0.1704], ["Si", 0.3333, 0.0, 0.1704], ["Si", 0.1667, 0.1667, 0.1704], ["Si", 0.3333, 0.5, 0.1704], ["Si", 0.5, 0.8333, 0.1704], ["Si", 0.5, 0.3333, 0.1704], ["Si", 0.6667, 0.6667, 0.1704], ["Si", 0.8333, 0.0, 0.1704], ["Si", 0.6667, 0.1667, 0.1704], ["Si", 0.8333, 0.5, 0.1704], ["Si", 0.0, 0.8333, 0.1704], ["Si", 0.0, 0.3333, 0.1704], ["C", 1.0, 0.5, 0.1844], ["C", 0.1667, 0.8333, 0.1844], ["C", 0.0, 0.0, 0.1844], ["C", 0.1667, 0.3333, 0.1844], ["C", 0.3333, 0.6667, 0.1844], ["C", 0.3333, 0.1667, 0.1844], ["C", 0.5, 0.5, 0.1844], ["C", 0.6667, 0.8333, 0.1844], ["C", 0.5, 1.0, 0.1844], ["C", 0.6667, 0.3333, 0.1844], ["C", 0.8333, 0.6667, 0.1844], ["C", 0.8333, 0.1667, 0.1844], ["Si", 1.0, 0.5, 0.2271], ["Si", 0.1667, 0.8333, 0.2271], ["Si", 0.0, 0.0, 0.2271], ["Si", 0.1667, 0.3333, 0.2271], ["Si", 0.3333, 0.6667, 0.2271], ["Si", 0.3333, 0.1667, 0.2271], ["Si", 0.5, 0.5, 0.2271], ["Si", 0.6667, 0.8333, 0.2271], ["Si", 0.5, 1.0, 0.2271], ["Si", 0.6667, 0.3333, 0.2271], ["Si", 0.8333, 0.6667, 0.2271], ["Si", 0.8333, 0.1667, 0.2271], ["C", 0.1667, 0.6667, 0.2413], ["C", 0.3333, 0.0, 0.2413], ["C", 0.1667, 0.1667, 0.2413], ["C", 0.3333, 0.5, 0.2413], ["C", 0.5, 0.8333, 0.2413], ["C", 0.5, 0.3333, 0.2413], ["C", 0.6667, 0.6667, 0.2413], ["C", 0.8333, 0.0, 0.2413], ["C", 0.6667, 0.1667, 0.2413], ["C", 0.8333, 0.5, 0.2413], ["C", 0.0, 0.8333, 0.2413], ["C", 0.0, 0.3333, 0.2413], ["H", 0.1667, 0.6667, 0.2655], ["H", 0.3333, 0.0, 0.2655], ["H", 0.1667, 0.1667, 0.2655], ["H", 0.3333, 0.5, 0.2655], ["H", 0.5, 0.8333, 0.2655], ["H", 0.5, 0.3333, 0.2655], ["H", 0.6667, 0.6667, 0.2655], ["H", 0.8333, 0.0, 0.2655], ["H", 0.6667, 0.1667, 0.2655], ["H", 0.8333, 0.5, 0.2655], ["H", 0.0, 0.8333, 0.2655], ["H", 0.0, 0.3333, 0.2655], ["Si", 0.2598, 0.2544, 0.795], ["Si", 0.7938, 0.2416, 0.7951], ["N", 0.7226, 0.2378, 0.8649], ["N", 0.898, 0.0692, 0.7057], ["O", 0.1277, 0.5751, 0.8047], ["N", 0.4093, 0.8789, 0.7012], ["B", 0.0038, 0.5056, 0.717], ["N", 0.4246, 0.3643, 0.8126], ["N", 0.9773, 0.3755, 0.914], ["N", 0.6873, 0.8574, 0.9605], ["Si", 0.832, 0.6826, 0.7213], ["N", 0.8681, 0.8911, 0.9148], ["N", 0.8704, 0.5445, 0.7105], ["N", 0.4887, 0.5499, 0.6548], ["N", 0.0797, 0.6396, 0.9092], ["O", 0.9757, 0.5137, 0.9646], ["N", 0.3196, 0.723, 0.655], ["Si", 0.2111, 0.7912, 0.9251], ["O", 0.6711, 0.3312, 0.9676], ["Si", 0.4626, 0.2109, 0.7501], ["N", 0.0347, 0.0062, 0.8622], ["N", 0.6508, 0.0487, 0.9129], ["N", 0.1746, 0.3519, 0.6641], ["Si", 0.3174, 0.7145, 0.7222], ["Si", 0.0129, 0.2693, 0.9372], ["N", 0.8223, 0.4077, 0.789], ["N", 0.9218, 0.2865, 0.8256], ["Si", 0.5027, 0.9409, 0.7749], ["N", 0.8546, 0.1642, 0.9601], ["Si", 0.5968, 0.3673, 0.9402], ["N", 0.6855, 0.1244, 0.7097], ["Si", 0.1531, 0.133, 0.8884], ["N", 0.3692, 0.8947, 0.806], ["N", 0.3558, 0.909, 0.9089], ["Si", 0.363, 0.2212, 0.691], ["Si", 0.1574, 0.1294, 0.7367], ["N", 0.0654, 0.7311, 0.7761], ["N", 0.6508, 0.9117, 0.7525], ["O", 0.462, 0.5612, 0.8605], ["O", 0.3232, 0.1487, 0.9653], ["Si", 0.7753, 0.065, 0.733], ["O", 0.448, 0.153, 0.8411], ["Si", 0.9334, 0.4975, 0.9298], ["N", 0.7273, 0.3426, 0.6592], ["O", 0.68, 0.799, 0.8029], ["O", 0.5827, 0.3654, 0.7644], ["Si", 0.8409, 0.0001, 0.6701], ["N", 0.4822, 0.199, 0.7107], ["Si", 0.6579, 0.669, 0.6696], ["Si", 0.5645, 0.4741, 0.7878], ["Si", 0.7732, 0.7427, 0.8221], ["N", 0.9156, 0.4756, 0.8623], ["N", 0.7897, 0.6326, 0.6547], ["Si", 0.4309, 0.5501, 0.9363], ["O", 0.8146, 0.6855, 0.9609], ["N", 0.5315, 0.5837, 0.7628], ["Si", 0.611, 0.6086, 0.8782], ["N", 0.2964, 0.4796, 0.9121], ["Si", 0.6908, 0.0173, 0.9481], ["O", 0.8737, 0.191, 0.7632], ["Si", 0.3038, 0.4475, 0.8765], ["Si", 0.0626, 0.4981, 0.8844], ["Si", 0.0397, 0.2648, 0.6958], ["Si", 0.4919, 0.0325, 0.8282], ["Si", 0.1853, 0.0166, 0.9484], ["O", 0.1995, 0.0441, 0.9122], ["N", 0.1685, 0.4648, 0.858], ["B", 0.9721, 0.0189, 0.9306], ["N", 0.502, 0.455, 0.9575], ["Si", 0.6758, 0.0621, 0.8758], ["O", 0.6049, 0.4292, 0.8674], ["Si", 0.7445, 0.3985, 0.8803], ["Si", 0.9791, 0.5394, 0.7784], ["Si", 0.0603, 0.3342, 0.7584], ["Si", 0.438, 0.2973, 0.8475], ["Si", 0.6706, 0.7682, 0.7664], ["O", 0.3895, 0.6441, 0.9613], ["N", 0.6301, 0.0895, 0.8013], ["O", 0.9582, 0.824, 0.7035], ["N", 0.7593, 0.4582, 0.9169], ["Si", 0.8339, 0.5166, 0.6729], ["N", 0.7585, 0.7429, 0.8606], ["O", 0.5011, 0.9907, 0.6534], ["N", 0.0401, 0.1568, 0.9135], ["N", 0.0436, 0.4801, 0.7493], ["Si", 0.7856, 0.2424, 0.6813], ["O", 0.3608, 0.1935, 0.655], ["B", 0.0529, 0.9953, 0.8301], ["N", 0.5359, 0.0152, 0.9622], ["O", 0.7005, 0.575, 0.8103], ["Si", 0.5044, 0.0526, 0.7156], ["N", 0.0275, 0.0102, 0.9602], ["O", 0.0503, 0.9916, 0.7573], ["O", 0.0034, 0.5599, 0.6539], ["O", 0.7905, 0.0118, 0.8665], ["N", 0.3814, 0.6029, 0.7094], ["N", 0.9517, 0.866, 0.8128], ["O", 0.5095, 0.2128, 0.921], ["N", 0.1923, 0.084, 0.702], ["Si", 0.861, 0.9145, 0.8767], ["Si", 0.4941, 0.047, 0.9259], ["Si", 0.1021, 0.4161, 0.8213], ["N", 0.1707, 0.8505, 0.958], ["Si", 0.3425, 0.4774, 0.6803], ["N", 0.1211, 0.272, 0.7303], ["N", 0.951, 0.3617, 0.6977], ["N", 0.3502, 0.7614, 0.7595], ["N", 0.1575, 0.3444, 0.7915], ["N", 0.1483, 0.8481, 0.6584], ["Si", 0.0768, 0.9371, 0.6802], ["B", 0.4197, 0.8647, 0.6696], ["B", 0.8577, 0.3288, 0.8493], ["O", 0.5285, 0.9634, 0.857], ["O", 0.1417, 0.3367, 0.9632], ["N", 0.6642, 0.6441, 0.7072], ["N", 0.2966, 0.2785, 0.8701], ["N", 0.3983, 0.3854, 0.7037], ["N", 0.6016, 0.6465, 0.915], ["N", 0.1445, 0.6429, 0.7065], ["Si", 0.1585, 0.699, 0.671], ["N", 0.8273, 0.1444, 0.6553], ["N", 0.4731, 0.0553, 0.753], ["Si", 0.7444, 0.7612, 0.9388], ["N", 0.6923, 0.839, 0.6576], ["Si", 0.4941, 0.5446, 0.725], ["N", 0.9902, 0.9957, 0.6556], ["Si", 0.9845, 0.839, 0.7757], ["Si", 0.2351, 0.7527, 0.7874], ["N", 0.3043, 0.2085, 0.7607], ["N", 0.821, 0.7422, 0.7571], ["O", 0.1674, 0.1085, 0.8153]]}, "structure_after_r2scan": {"lattice_angstrom": [[9.228, 5.328, 0.0], [-9.228, 5.328, 0.0], [0.0, 0.0, 44.344]], "sites_fractional": [["Si", 0.9993, 0.5086, 0.6161], ["Si", 0.1617, 0.8409, 0.6187], ["Si", 0.9993, 0.9998, 0.6173], ["Si", 0.1632, 0.3352, 0.6229], ["Si", 0.3308, 0.6765, 0.6178], ["Si", 0.3385, 0.1738, 0.6188], ["Si", 0.4943, 0.5069, 0.6177], ["Si", 0.6685, 0.8351, 0.6179], ["Si", 0.4991, 0.999, 0.617], ["Si", 0.674, 0.3329, 0.6203], ["Si", 0.8249, 0.6622, 0.6167], ["Si", 0.8306, 0.1643, 0.6175], ["C", 0.1643, 0.6732, 0.6032], ["C", 0.3328, 0.0036, 0.6046], ["C", 0.1681, 0.1711, 0.6057], ["C", 0.3242, 0.5011, 0.605], ["C", 0.5016, 0.8346, 0.6034], ["C", 0.5054, 0.3399, 0.6058], ["C", 0.6633, 0.6684, 0.6027], ["C", 0.834, 0.0015, 0.603], ["C", 0.6648, 0.1663, 0.604], ["C", 0.8315, 0.4995, 0.6029], ["C", 0.995, 0.8322, 0.6035], ["C", 0.999, 0.3371, 0.6063], ["Si", 0.1661, 0.668, 0.5609], ["Si", 0.3328, 0.0004, 0.5615], ["Si", 0.1673, 0.1683, 0.5621], ["Si", 0.3306, 0.4993, 0.5619], ["Si", 0.5007, 0.833, 0.5611], ["Si", 0.5019, 0.3347, 0.5621], ["Si", 0.6661, 0.6672, 0.5608], ["Si", 0.8331, 0.9997, 0.5609], ["Si", 0.6661, 0.1668, 0.5613], ["Si", 0.8325, 0.4994, 0.5608], ["Si", 0.9991, 0.8328, 0.5611], ["Si", 0.0007, 0.3341, 0.562], ["C", 0.1667, 0.5, 0.5471], ["C", 0.3333, 0.8333, 0.5471], ["C", 0.1667, 1.0, 0.5471], ["C", 0.3333, 0.3333, 0.5471], ["C", 0.5, 0.6667, 0.5471], ["C", 0.5, 0.1667, 0.5471], ["C", 0.6667, 0.5, 0.5471], ["C", 0.8333, 0.8333, 0.5471], ["C", 0.6667, 1.0, 0.5471], ["C", 0.8333, 0.3333, 0.5471], ["C", 0.0, 0.6667, 0.5471], ["C", 0.0, 0.1667, 0.5471], ["Si", 0.1667, 0.5, 0.5044], ["Si", 0.3333, 0.8333, 0.5044], ["Si", 0.1667, 1.0, 0.5044], ["Si", 0.3333, 0.3333, 0.5044], ["Si", 0.5, 0.6667, 0.5044], ["Si", 0.5, 0.1667, 0.5044], ["Si", 0.6667, 0.5, 0.5044], ["Si", 0.8333, 0.8333, 0.5044], ["Si", 0.6667, 1.0, 0.5044], ["Si", 0.8333, 0.3333, 0.5044], ["Si", 0.0, 0.6667, 0.5044], ["Si", 0.0, 0.1667, 0.5044], ["C", 0.1667, 0.6667, 0.4902], ["C", 0.3333, 0.0, 0.4902], ["C", 0.1667, 0.1667, 0.4902], ["C", 0.3333, 0.5, 0.4902], ["C", 0.5, 0.8333, 0.4902], ["C", 0.5, 0.3333, 0.4902], ["C", 0.6667, 0.6667, 0.4902], ["C", 0.8333, 0.0, 0.4902], ["C", 0.6667, 0.1667, 0.4902], ["C", 0.8333, 0.5, 0.4902], ["C", 0.0, 0.8333, 0.4902], ["C", 0.0, 0.3333, 0.4902], ["Si", 0.1667, 0.6667, 0.4476], ["Si", 0.3333, 0.0, 0.4476], ["Si", 0.1667, 0.1667, 0.4476], ["Si", 0.3333, 0.5, 0.4476], ["Si", 0.5, 0.8333, 0.4476], ["Si", 0.5, 0.3333, 0.4476], ["Si", 0.6667, 0.6667, 0.4476], ["Si", 0.8333, 0.0, 0.4476], ["Si", 0.6667, 0.1667, 0.4476], ["Si", 0.8333, 0.5, 0.4476], ["Si", 0.0, 0.8333, 0.4476], ["Si", 0.0, 0.3333, 0.4476], ["C", 1.0, 0.5, 0.4336], ["C", 0.1667, 0.8333, 0.4336], ["C", 0.0, 0.0, 0.4336], ["C", 0.1667, 0.3333, 0.4336], ["C", 0.3333, 0.6667, 0.4336], ["C", 0.3333, 0.1667, 0.4336], ["C", 0.5, 0.5, 0.4336], ["C", 0.6667, 0.8333, 0.4336], ["C", 0.5, 1.0, 0.4336], ["C", 0.6667, 0.3333, 0.4336], ["C", 0.8333, 0.6667, 0.4336], ["C", 0.8333, 0.1667, 0.4336], ["Si", 1.0, 0.5, 0.3909], ["Si", 0.1667, 0.8333, 0.3909], ["Si", 0.0, 0.0, 0.3909], ["Si", 0.1667, 0.3333, 0.3909], ["Si", 0.3333, 0.6667, 0.3909], ["Si", 0.3333, 0.1667, 0.3909], ["Si", 0.5, 0.5, 0.3909], ["Si", 0.6667, 0.8333, 0.3909], ["Si", 0.5, 1.0, 0.3909], ["Si", 0.6667, 0.3333, 0.3909], ["Si", 0.8333, 0.6667, 0.3909], ["Si", 0.8333, 0.1667, 0.3909], ["C", 0.1667, 0.6667, 0.3767], ["C", 0.3333, 0.0, 0.3767], ["C", 0.1667, 0.1667, 0.3767], ["C", 0.3333, 0.5, 0.3767], ["C", 0.5, 0.8333, 0.3767], ["C", 0.5, 0.3333, 0.3767], ["C", 0.6667, 0.6667, 0.3767], ["C", 0.8333, 0.0, 0.3767], ["C", 0.6667, 0.1667, 0.3767], ["C", 0.8333, 0.5, 0.3767], ["C", 0.0, 0.8333, 0.3767], ["C", 0.0, 0.3333, 0.3767], ["H", 0.1667, 0.6667, 0.3525], ["H", 0.3333, 0.0, 0.3525], ["H", 0.1667, 0.1667, 0.3525], ["H", 0.3333, 0.5, 0.3525], ["H", 0.5, 0.8333, 0.3525], ["H", 0.5, 0.3333, 0.3525], ["H", 0.6667, 0.6667, 0.3525], ["H", 0.8333, 0.0, 0.3525], ["H", 0.6667, 0.1667, 0.3525], ["H", 0.8333, 0.5, 0.3525], ["H", 0.0, 0.8333, 0.3525], ["H", 0.0, 0.3333, 0.3525], ["Si", 0.9961, 0.5004, 0.0008], ["Si", 0.1679, 0.8286, 0.9979], ["Si", 0.0014, 0.9986, 0.9991], ["Si", 0.162, 0.3307, 0.9997], ["Si", 0.347, 0.6582, 0.9972], ["Si", 0.332, 0.1613, 0.0022], ["Si", 0.4997, 0.4841, 0.9977], ["Si", 0.6688, 0.8331, 0.9997], ["Si", 0.5037, 0.0, 0.0001], ["Si", 0.6687, 0.3288, 0.0039], ["Si", 0.8294, 0.6681, 0.9987], ["Si", 0.8402, 0.1672, 0.9997], ["C", 0.1736, 0.6634, 0.0109], ["C", 0.3331, 0.9944, 0.0141], ["C", 0.1656, 0.1657, 0.0143], ["C", 0.335, 0.4909, 0.0131], ["C", 0.5012, 0.8304, 0.0135], ["C", 0.4996, 0.326, 0.0154], ["C", 0.6618, 0.6614, 0.0129], ["C", 0.8361, 0.9984, 0.0142], ["C", 0.6717, 0.1638, 0.0153], ["C", 0.8326, 0.5032, 0.0149], ["C", 0.0011, 0.8303, 0.013], ["C", 0.9996, 0.3353, 0.0145], ["Si", 0.169, 0.6667, 0.0556], ["Si", 0.3332, 0.9984, 0.0566], ["Si", 0.166, 0.1666, 0.0567], ["Si", 0.334, 0.4983, 0.0561], ["Si", 0.4999, 0.8324, 0.0562], ["Si", 0.4993, 0.3325, 0.0574], ["Si", 0.6652, 0.6655, 0.0561], ["Si", 0.834, 0.9997, 0.0566], ["Si", 0.6679, 0.1657, 0.0572], ["Si", 0.8334, 0.5015, 0.0571], ["Si", 0.0, 0.8327, 0.0561], ["Si", 0.9993, 0.3334, 0.0568], ["C", 0.1667, 0.5, 0.0709], ["C", 0.3333, 0.8333, 0.0709], ["C", 0.1667, 1.0, 0.0709], ["C", 0.3333, 0.3333, 0.0709], ["C", 0.5, 0.6667, 0.0709], ["C", 0.5, 0.1667, 0.0709], ["C", 0.6667, 0.5, 0.0709], ["C", 0.8333, 0.8333, 0.0709], ["C", 0.6667, 1.0, 0.0709], ["C", 0.8333, 0.3333, 0.0709], ["C", 0.0, 0.6667, 0.0709], ["C", 0.0, 0.1667, 0.0709], ["Si", 0.1667, 0.5, 0.1136], ["Si", 0.3333, 0.8333, 0.1136], ["Si", 0.1667, 1.0, 0.1136], ["Si", 0.3333, 0.3333, 0.1136], ["Si", 0.5, 0.6667, 0.1136], ["Si", 0.5, 0.1667, 0.1136], ["Si", 0.6667, 0.5, 0.1136], ["Si", 0.8333, 0.8333, 0.1136], ["Si", 0.6667, 1.0, 0.1136], ["Si", 0.8333, 0.3333, 0.1136], ["Si", 0.0, 0.6667, 0.1136], ["Si", 0.0, 0.1667, 0.1136], ["C", 0.1667, 0.6667, 0.1278], ["C", 0.3333, 0.0, 0.1278], ["C", 0.1667, 0.1667, 0.1278], ["C", 0.3333, 0.5, 0.1278], ["C", 0.5, 0.8333, 0.1278], ["C", 0.5, 0.3333, 0.1278], ["C", 0.6667, 0.6667, 0.1278], ["C", 0.8333, 0.0, 0.1278], ["C", 0.6667, 0.1667, 0.1278], ["C", 0.8333, 0.5, 0.1278], ["C", 0.0, 0.8333, 0.1278], ["C", 0.0, 0.3333, 0.1278], ["Si", 0.1667, 0.6667, 0.1704], ["Si", 0.3333, 0.0, 0.1704], ["Si", 0.1667, 0.1667, 0.1704], ["Si", 0.3333, 0.5, 0.1704], ["Si", 0.5, 0.8333, 0.1704], ["Si", 0.5, 0.3333, 0.1704], ["Si", 0.6667, 0.6667, 0.1704], ["Si", 0.8333, 0.0, 0.1704], ["Si", 0.6667, 0.1667, 0.1704], ["Si", 0.8333, 0.5, 0.1704], ["Si", 0.0, 0.8333, 0.1704], ["Si", 0.0, 0.3333, 0.1704], ["C", 1.0, 0.5, 0.1844], ["C", 0.1667, 0.8333, 0.1844], ["C", 0.0, 0.0, 0.1844], ["C", 0.1667, 0.3333, 0.1844], ["C", 0.3333, 0.6667, 0.1844], ["C", 0.3333, 0.1667, 0.1844], ["C", 0.5, 0.5, 0.1844], ["C", 0.6667, 0.8333, 0.1844], ["C", 0.5, 1.0, 0.1844], ["C", 0.6667, 0.3333, 0.1844], ["C", 0.8333, 0.6667, 0.1844], ["C", 0.8333, 0.1667, 0.1844], ["Si", 1.0, 0.5, 0.2271], ["Si", 0.1667, 0.8333, 0.2271], ["Si", 0.0, 0.0, 0.2271], ["Si", 0.1667, 0.3333, 0.2271], ["Si", 0.3333, 0.6667, 0.2271], ["Si", 0.3333, 0.1667, 0.2271], ["Si", 0.5, 0.5, 0.2271], ["Si", 0.6667, 0.8333, 0.2271], ["Si", 0.5, 1.0, 0.2271], ["Si", 0.6667, 0.3333, 0.2271], ["Si", 0.8333, 0.6667, 0.2271], ["Si", 0.8333, 0.1667, 0.2271], ["C", 0.1667, 0.6667, 0.2413], ["C", 0.3333, 0.0, 0.2413], ["C", 0.1667, 0.1667, 0.2413], ["C", 0.3333, 0.5, 0.2413], ["C", 0.5, 0.8333, 0.2413], ["C", 0.5, 0.3333, 0.2413], ["C", 0.6667, 0.6667, 0.2413], ["C", 0.8333, 0.0, 0.2413], ["C", 0.6667, 0.1667, 0.2413], ["C", 0.8333, 0.5, 0.2413], ["C", 0.0, 0.8333, 0.2413], ["C", 0.0, 0.3333, 0.2413], ["H", 0.1667, 0.6667, 0.2655], ["H", 0.3333, 0.0, 0.2655], ["H", 0.1667, 0.1667, 0.2655], ["H", 0.3333, 0.5, 0.2655], ["H", 0.5, 0.8333, 0.2655], ["H", 0.5, 0.3333, 0.2655], ["H", 0.6667, 0.6667, 0.2655], ["H", 0.8333, 0.0, 0.2655], ["H", 0.6667, 0.1667, 0.2655], ["H", 0.8333, 0.5, 0.2655], ["H", 0.0, 0.8333, 0.2655], ["H", 0.0, 0.3333, 0.2655], ["Si", 0.2545, 0.2437, 0.7953], ["Si", 0.7889, 0.2315, 0.7958], ["N", 0.7179, 0.2296, 0.8654], ["N", 0.8961, 0.0625, 0.7058], ["O", 0.1241, 0.5662, 0.8049], ["N", 0.4078, 0.8713, 0.7014], ["B", 0.0023, 0.497, 0.7171], ["N", 0.4195, 0.3536, 0.813], ["N", 0.976, 0.3721, 0.9145], ["N", 0.6854, 0.8538, 0.9605], ["Si", 0.8289, 0.675, 0.7214], ["N", 0.8653, 0.8835, 0.9149], ["N", 0.8681, 0.5383, 0.7106], ["N", 0.4865, 0.545, 0.6549], ["N", 0.0775, 0.6352, 0.9091], ["O", 0.9732, 0.5126, 0.9647], ["N", 0.3177, 0.7193, 0.655], ["Si", 0.2065, 0.7875, 0.9251], ["O", 0.6693, 0.3286, 0.9678], ["Si", 0.4584, 0.2013, 0.7504], ["N", 0.0293, 0.9967, 0.8622], ["N", 0.6455, 0.0416, 0.913], ["N", 0.1723, 0.3452, 0.6643], ["Si", 0.3153, 0.7065, 0.7224], ["Si", 0.0098, 0.2638, 0.9371], ["N", 0.8185, 0.3968, 0.7888], ["N", 0.9164, 0.2777, 0.8261], ["Si", 0.4968, 0.932, 0.7756], ["N", 0.8515, 0.1603, 0.9602], ["Si", 0.5954, 0.3643, 0.9404], ["N", 0.6838, 0.1164, 0.7101], ["Si", 0.146, 0.1251, 0.8882], ["N", 0.3635, 0.8846, 0.8065], ["N", 0.3512, 0.9077, 0.9095], ["Si", 0.3604, 0.2123, 0.6913], ["Si", 0.1534, 0.1199, 0.737], ["N", 0.0611, 0.7211, 0.7763], ["N", 0.6491, 0.9024, 0.7527], ["O", 0.4573, 0.5531, 0.8606], ["O", 0.3195, 0.1433, 0.9654], ["Si", 0.7727, 0.0555, 0.7333], ["O", 0.4414, 0.142, 0.8423], ["Si", 0.9316, 0.4938, 0.9298], ["N", 0.7265, 0.3368, 0.6592], ["O", 0.6761, 0.7877, 0.8032], ["O", 0.5786, 0.3541, 0.7652], ["Si", 0.8391, 0.9943, 0.6702], ["N", 0.479, 0.19, 0.7111], ["Si", 0.6557, 0.6628, 0.6698], ["Si", 0.5594, 0.4636, 0.7881], ["Si", 0.7695, 0.7311, 0.8223], ["N", 0.9101, 0.4675, 0.8626], ["N", 0.7856, 0.6247, 0.6548], ["Si", 0.4281, 0.5444, 0.9365], ["O", 0.81, 0.681, 0.9614], ["N", 0.5283, 0.5736, 0.7631], ["Si", 0.6055, 0.6004, 0.8784], ["N", 0.2939, 0.4708, 0.9124], ["Si", 0.6883, 0.0129, 0.948], ["O", 0.8702, 0.1806, 0.7633], ["Si", 0.2997, 0.44, 0.8768], ["Si", 0.0582, 0.4925, 0.8842], ["Si", 0.0379, 0.2577, 0.6962], ["Si", 0.4858, 0.0225, 0.8289], ["Si", 0.1823, 0.0125, 0.9482], ["O", 0.1956, 0.039, 0.9121], ["N", 0.1639, 0.4571, 0.8584], ["B", 0.9676, 0.0118, 0.9307], ["N", 0.4986, 0.4501, 0.9579], ["Si", 0.6703, 0.0535, 0.8758], ["O", 0.5982, 0.419, 0.8679], ["Si", 0.7396, 0.3903, 0.8807], ["Si", 0.9745, 0.5293, 0.7782], ["Si", 0.056, 0.3243, 0.7586], ["Si", 0.4312, 0.2868, 0.8477], ["Si", 0.6676, 0.7591, 0.7667], ["O", 0.3875, 0.6394, 0.9615], ["N", 0.6243, 0.0793, 0.8021], ["O", 0.954, 0.8176, 0.7036], ["N", 0.7568, 0.4535, 0.9171], ["Si", 0.8319, 0.5105, 0.6731], ["N", 0.7539, 0.7327, 0.8608], ["O", 0.5013, 0.9862, 0.6539], ["N", 0.0343, 0.1493, 0.9137], ["N", 0.0401, 0.4706, 0.7493], ["Si", 0.7828, 0.2351, 0.6816], ["O", 0.357, 0.1852, 0.6552], ["B", 0.0479, 0.9847, 0.8302], ["N", 0.5348, 0.0123, 0.9624], ["O", 0.696, 0.5629, 0.8107], ["Si", 0.5034, 0.0451, 0.7161], ["N", 0.025, 0.0058, 0.9603], ["O", 0.0467, 0.9828, 0.7579], ["O", 0.002, 0.5544, 0.654], ["O", 0.7842, 0.0018, 0.8669], ["N", 0.3769, 0.5929, 0.7099], ["N", 0.9481, 0.8552, 0.8131], ["O", 0.5082, 0.2096, 0.9213], ["N", 0.1899, 0.075, 0.7024], ["Si", 0.8554, 0.9048, 0.8767], ["Si", 0.4914, 0.0435, 0.9264], ["Si", 0.0972, 0.4067, 0.8217], ["N", 0.1672, 0.8461, 0.9582], ["Si", 0.3407, 0.4699, 0.6804], ["N", 0.1176, 0.2625, 0.7307], ["N", 0.9485, 0.354, 0.6979], ["N", 0.3465, 0.7537, 0.7599], ["N", 0.1518, 0.3335, 0.792], ["N", 0.1446, 0.8417, 0.6587], ["Si", 0.0733, 0.9304, 0.6803], ["B", 0.4188, 0.859, 0.6699], ["B", 0.8519, 0.3205, 0.8495], ["O", 0.5219, 0.9527, 0.8576], ["O", 0.1378, 0.3333, 0.9633], ["N", 0.6611, 0.6362, 0.7074], ["N", 0.2903, 0.2704, 0.8702], ["N", 0.3963, 0.3772, 0.7036], ["N", 0.5979, 0.6406, 0.9153], ["N", 0.1425, 0.6358, 0.7067], ["Si", 0.1575, 0.6946, 0.6715], ["N", 0.8261, 0.1388, 0.6556], ["N", 0.4708, 0.0473, 0.7534], ["Si", 0.7406, 0.7559, 0.9388], ["N", 0.6911, 0.8331, 0.6577], ["Si", 0.4908, 0.5356, 0.7253], ["N", 0.9885, 0.9904, 0.6558], ["Si", 0.9807, 0.829, 0.7758], ["Si", 0.2305, 0.7422, 0.7878], ["N", 0.3004, 0.1996, 0.7609], ["N", 0.8175, 0.733, 0.7573], ["O", 0.1636, 0.0977, 0.8155]]}, "definitions": "The barrier for holes is the channel's valence edge less the insulator's, and that for electrons is the insulator's conduction edge less the channel's. By our own rule, the glass's valence edge passes over one filled level for every 20 anions, which in oxides usually puts it 0.2 to 0.7 eV under the highest, and with nitrogen can put it further. Its conduction edge passes over up to as many empty levels that are spread over fewer than ten atoms.", "run_times": ["r²SCAN and HSE06 on the channel's crystal (8 atoms): 8 s on 16 vCPUs (Intel Xeon).", "melt, quench and vibrations of the glass with PET-MAD, 6 runs (127 atoms): 2,430 to 2,977 s each on 4 vCPUs (AMD EPYC).", "r²SCAN relaxation of the glass in the DFT code, 5 runs (127 atoms): 113 to 867 s each on 16 vCPUs (AMD EPYC, Intel Xeon).", "levels of the glass in the DFT code, once with HSE06 and twice with dielectric-dependent PBE0, 5 runs (127 atoms): 139 to 190 s each on 16 vCPUs (AMD EPYC).", "r²SCAN relaxation of the glass in the DFT code, with no result: 272 s on 16 vCPUs (AMD EPYC).", "melt and quench of the insulator on the channel with PET-MAD, 10 runs (299 atoms): 1,435 to 1,891 s each on 16 vCPUs (AMD EPYC, Intel Xeon).", "r²SCAN relaxation of the stack in the DFT code, 10 runs (395 atoms): 134 to 508 s each on 16 vCPUs (AMD EPYC, Intel Xeon)."]}